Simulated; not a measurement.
{"formula": "Ti5CrGa2", "space_group": "P-4m2", "property": "a calculation that gave no result", "of": {"calculation": "the spins' linear response", "settings": {"transition": "Néel", "functional": "r2SCAN"}}, "method": {"name": "the spins' linear response, for the crystal as relaxed in r²SCAN", "program": "dft"}, "notes": ["The remaining notes are on the crystal's structure and ground state.", "r²SCAN puts the magnetic metals Cr, Fe and Co too low in energy beside many of their compounds, so one that has been made can seem unstable, most of all where that element is among its competing phases.", "r²SCAN can give a metal moments that are too large, or that the real one lacks, and can choose the wrong order."], "caution": "The crystal's structure or ground state is in some doubt; see the notes after the results.", "structure": {"cell": {"a": 5.014, "c": 5.047}, "sites": [["Ti", "1a", 0, 0, 0], ["Ti", "4k", 0.2485, 0.5, 0.2554], ["Cr", "1d", 0, 0, 0.5], ["Ga", "2g", 0, 0.5, 0.7502]], "relaxed_in": "r²SCAN", "starting_structure": "a calculated one from the Open Quantum Materials Database"}, "ground_state": {"method": "r²SCAN", "program": "dft", "energy_above_hull_meV_per_atom": 63, "magnetic_order": "antiferromagnetic"}, "notes_on_the_results": {"notes": ["The calculation in r²SCAN gave no ordering temperature. The response couldn't be completed, as happens where a moment dies on the finer mesh or the state is unstable, so there are no values.", "The remaining notes are on the crystal's structure and ground state.", "In its magnetic order, a distortion strains the crystal by up to 1.0%, which is averaged out in the structure that is given."]}, "run_times": {"this_calculation": ["r²SCAN single point (16 atoms, 64 k-points, spin-polarised, light settings): 31 s on 4 vCPUs (Intel Xeon).", "r²SCAN single point with exchange couplings, stopped by an error (16 atoms, 490 k-points, spin-polarised): 28 min on 16 vCPUs (AMD EPYC).", "Together these used 7.6 vCPU-hours."]}}